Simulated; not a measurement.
{"material": "amorphous SiO₂/largely crystalline HfO₂ with an oxide layer of 75% B and 25% Zr", "family": "dipole layers between amorphous silica and largely crystalline hafnia", "design": {"dopant": "B", "codopant": "Zr", "share": 25}, "added_cations_1e14_per_cm2": {"B": 5.44, "Zr": 1.81}, "method": "Learned potentials made this structure. NEP89 quenched the two films, and PET-MAD relaxed them, and then, with every mass set to 25 u, melted the middle of the stack at 5000 K, held it at 3200 K for 4.5 ps, cooled it to 1400 K in 9 ps and then to 100 K, and relaxed it. r²SCAN at 500 eV (PAW, Γ point, dipole correction) then relaxed it for up to 12 steps, towards 0.12 eV/Å. Atoms tagged 0 stayed where the potentials put them, and those tagged 2 moved as one body. The undoped stacks' and crystalline oxides' values were calculated beforehand in the DFT code, with the same PAW files. A threshold shift is the vacuum step of a blank, which is the same stack with a layer of HfO₂, less this stack's.", "check_against_measurements": "This method missed its check: for six elements, differences between mean shifts were 0.32 V off, where 0.25 was allowed and predicting no change gives 0.44. That supports a large change's direction, and not its size. The other quantities are unchecked. No measured shift was compared for B. No measured shift was compared for Zr.", "limits": "There is no silicon channel, gate metal or fixed charge, and the layer was put at the interface by hand. The potentials have no explicit long-range electrostatics. PET-MAD's energies favour large dipoles more than r²SCAN's do, so it probably exaggerates differences between layers. The slab's free faces can set its gap. The melt's height is fixed by an assumed volume for each oxide, which the added thickness mostly repeats.", "note": "This is one small glass. Its step scatters from glass to glass by 0.6 to 1.2 V, depending on the layer, so only the mean of many is a prediction. A state's shares are as the DFT code divides it among the atoms, and another division would give other shares.", "zero_of_the_shifts": "The blank only adds HfO₂ to HfO₂, which should shift nothing, yet its vacuum step lies 0.26 ± 0.05 V from that of the stack with no layer, for an unknown cause. So the zero of these shifts is unsure by about that much, and those from the blank were mostly more negative than the measured ones. This layer's mean shift is negative from the blank and positive from the stack with no layer, so the calculation doesn't show which way it moves a threshold.", "threshold_shift_of_all_cells_V": {"mean": -0.006, "standard_error": 0.083, "cells": 126, "mean_from_the_stack_with_no_layer": 0.252}, "r2SCAN": {"vacuum_step_hafnia_less_silica_eV": 0.059, "slab_gap_eV": 3.837, "highest_filled_state_shares": {"O": 0.96, "Si": 0.0, "Hf": 0.04, "B": 0.0, "Zr": 0.0}, "lowest_empty_state_shares": {"O": 0.54, "Si": 0.09, "Hf": 0.25, "B": 0.02, "Zr": 0.09}, "threshold_shift_V": -1.481, "largest_force_left_eV_per_angstrom": 0.078, "dopants": {"B": {"effective_coordination_number": 2.93, "oxygen_bond_angstrom": 1.371, "share_of_its_oxygens_on_Si": 0.5, "share_of_its_oxygens_on_Hf": 0.5}, "Zr": {"effective_coordination_number": 4.88, "oxygen_bond_angstrom": 2.025, "share_of_its_oxygens_on_Si": 0.4, "share_of_its_oxygens_on_Hf": 0.4}}, "Si_O_Si_bridges": 40, "oxygens_on_one_Si": 16, "O_O_bonds": 0}, "structure_from_the_learned_potentials": {"cell_angstrom": [10.5, 10.5, 29.0], "elements": "O O Si O O O O O O Si Si O Si Si Si O O O Si O O O Si O O O Si Si O O Si O O O Si O Si O O Si O O O O O Si O Si O Si Si O O Si Si Si O O O O O Si O O O O Si Si O O O O Hf Hf O Hf O O Hf O Hf O O Hf Hf O Hf O Hf O O O O O O Hf O O O O O Hf O Hf O O Hf Hf O O Hf O O O O O O O O O Hf O O O O Hf O O Hf Hf Hf O O Hf O Hf Hf O O O O O Hf O O B O B O B O O O Zr Zr O O B O B O B O O O", "tags": "100001000111110101000100000111101001000111011101100111001001000100101010111212121111222121222211111122111121212122212122121122121111222222221122111111111111111111111", "positions_angstrom": [[5.242, 4.219, 10.274], [2.27, 1.735, 8.476], [4.449, 5.534, 6.279], [8.019, 7.15, 5.286], [8.524, 3.012, 6.511], [8.625, 0.725, 11.582], [5.318, 6.712, 5.538], [0.569, 9.319, 8.726], [6.514, 10.289, 7.776], [2.585, 0.709, 9.69], [9.701, 7.603, 13.33], [5.73, 8.874, 9.748], [0.566, 1.47, 15.033], [4.402, 1.306, 12.116], [6.81, 8.898, 8.594], [6.852, 2.967, 15.556], [5.598, 1.404, 5.913], [8.337, 9.032, 9.228], [6.651, 0.181, 6.178], [6.735, 7.722, 7.484], [9.37, 0.597, 7.93], [2.487, 5.765, 14.705], [8.494, 4.187, 7.623], [1.124, 5.967, 8.402], [9.398, 8.479, 6.977], [2.342, 7.92, 7.255], [1.857, 1.486, 6.889], [10.113, 3.964, 10.162], [3.674, 1.322, 10.681], [2.276, 7.95, 13.223], [8.242, 2.272, 11.9], [7.057, 4.287, 8.324], [1.81, 0.483, 18.154], [2.818, 5.676, 6.185], [5.484, 4.293, 8.668], [0.205, 6.954, 14.408], [4.62, 2.615, 6.411], [8.17, 0.663, 5.742], [8.886, 5.684, 7.207], [5.46, 9.065, 11.307], [10.332, 8.443, 12.132], [4.085, 8.273, 11.511], [1.88, 10.378, 6.657], [2.019, 6.755, 10.789], [0.474, 3.084, 14.927], [1.095, 5.716, 9.978], [4.791, 5.529, 7.874], [1.797, 7.306, 14.615], [6.739, 8.36, 11.985], [1.972, 9.331, 7.89], [1.638, 6.504, 6.935], [9.576, 3.086, 11.395], [10.187, 0.867, 16.276], [3.007, 7.206, 11.98], [9.27, 1.555, 6.607], [6.573, 7.714, 5.864], [9.991, 5.618, 10.398], [0.367, 1.914, 6.33], [4.869, 4.063, 5.679], [2.133, 1.128, 15.425], [4.868, 2.918, 8.013], [9.285, 6.987, 6.325], [3.149, 9.836, 8.882], [3.684, 5.876, 12.607], [9.59, 3.572, 8.651], [6.321, 9.27, 5.392], [7.352, 7.8, 13.315], [9.541, 9.507, 8.233], [1.303, 0.449, 10.669], [3.066, 2.214, 6.091], [1.275, 4.083, 10.201], [0.346, 6.641, 5.934], [4.825, 4.291, 19.593], [8.534, 4.189, 19.575], [9.876, 0.31, 19.84], [3.15, 0.683, 22.177], [6.833, 0.614, 20.086], [8.4, 9.775, 21.698], [6.725, 6.791, 18.33], [6.649, 7.37, 23.711], [10.313, 1.584, 18.361], [3.158, 3.026, 19.343], [10.216, 5.658, 20.008], [6.7, 1.687, 18.426], [10.15, 5.931, 22.188], [3.146, 4.557, 23.661], [8.403, 3.266, 23.284], [6.208, 7.538, 14.388], [4.901, 8.518, 23.282], [0.961, 5.483, 17.629], [1.401, 7.047, 21.895], [4.898, 1.802, 21.891], [4.9, 7.049, 21.893], [3.148, 9.807, 23.645], [8.605, 8.71, 14.06], [8.171, 9.689, 19.65], [10.369, 3.105, 19.759], [8.048, 0.093, 17.803], [5.12, 5.445, 17.982], [8.438, 7.812, 19.135], [10.148, 7.369, 23.711], [3.15, 5.93, 22.188], [0.201, 0.657, 13.689], [1.505, 4.394, 19.532], [6.062, 8.773, 18.831], [6.683, 3.25, 19.767], [6.649, 5.933, 22.185], [1.877, 9.032, 17.693], [10.154, 2.117, 23.704], [5.179, 2.882, 17.813], [8.4, 8.521, 23.283], [10.109, 8.602, 16.95], [8.405, 4.525, 21.705], [1.404, 1.801, 21.886], [1.395, 9.773, 21.697], [1.286, 2.908, 17.611], [6.652, 9.813, 23.654], [1.102, 7.933, 19.049], [4.905, 9.774, 21.699], [10.155, 4.559, 23.662], [3.309, 1.855, 17.533], [3.15, 2.113, 23.711], [6.607, 5.795, 20.055], [8.413, 5.529, 18.057], [4.896, 4.523, 21.705], [4.899, 3.266, 23.286], [6.541, 6.069, 16.207], [6.65, 4.56, 23.656], [1.514, 4.279, 16.14], [8.653, 9.804, 16.069], [10.075, 6.946, 18.318], [3.135, 5.507, 20.047], [8.398, 7.05, 21.894], [10.152, 0.682, 22.178], [6.65, 2.12, 23.707], [1.4, 8.517, 23.282], [6.65, 0.684, 22.179], [3.152, 7.367, 23.714], [10.149, 9.811, 23.653], [8.401, 1.801, 21.891], [4.367, 1.32, 15.714], [3.797, 8.831, 18.097], [1.403, 3.266, 23.284], [1.4, 4.522, 21.703], [7.876, 2.522, 13.447], [7.464, 2.067, 14.708], [7.281, 8.232, 16.429], [3.682, 5.444, 13.893], [3.469, 1.123, 13.43], [3.409, 1.185, 14.81], [5.112, 2.757, 12.185], [8.541, 2.615, 18.137], [7.09, 2.889, 10.926], [10.392, 10.431, 11.902], [5.436, 4.236, 16.19], [5.413, 0.034, 11.978], [2.143, 8.164, 15.874], [5.809, 3.308, 11.135], [4.686, 4.795, 14.423], [4.931, 9.498, 18.438], [3.337, 3.694, 16.375], [6.672, 7.286, 15.667], [8.441, 6.619, 12.972], [7.707, 0.776, 15.077], [4.921, 0.396, 18.269]]}, "structure_after_r2SCAN": {"cell_angstrom": [10.5, 10.5, 29.0], "elements": "O O Si O O O O O O Si Si O Si Si Si O O O Si O O O Si O O O Si Si O O Si O O O Si O Si O O Si O O O O O Si O Si O Si Si O O Si Si Si O O O O O Si O O O O Si Si O O O O Hf Hf O Hf O O Hf O Hf O O Hf Hf O Hf O Hf O O O O O O Hf O O O O O Hf O Hf O O Hf Hf O O Hf O O O O O O O O O Hf O O O O Hf O O Hf Hf Hf O O Hf O Hf Hf O O O O O Hf O O B O B O B O O O Zr Zr O O B O B O B O O O", "tags": "100001000111110101000100000111101001000111011101100111001001000100101010111212121111222121222211111122111121212122212122121122121111222222221122111111111111111111111", "positions_angstrom": [[5.306, 4.163, 10.276], [2.27, 1.735, 8.476], [4.449, 5.534, 6.279], [8.019, 7.15, 5.286], [8.524, 3.012, 6.511], [8.742, 0.598, 11.417], [5.318, 6.712, 5.538], [0.569, 9.319, 8.726], [6.514, 10.289, 7.776], [2.624, 0.711, 9.684], [9.789, 7.33, 13.141], [5.735, 8.819, 9.744], [0.623, 1.103, 14.984], [4.451, 1.223, 12.08], [6.81, 8.898, 8.594], [6.94, 2.598, 15.493], [5.598, 1.404, 5.913], [8.339, 9.024, 9.22], [6.651, 0.181, 6.178], [6.735, 7.722, 7.484], [9.37, 0.597, 7.93], [2.511, 5.409, 14.615], [8.494, 4.187, 7.623], [1.124, 5.967, 8.402], [9.398, 8.479, 6.977], [2.342, 7.92, 7.255], [1.857, 1.486, 6.889], [10.148, 3.906, 10.163], [3.764, 1.293, 10.624], [2.376, 7.691, 13.237], [8.308, 2.11, 11.83], [7.057, 4.287, 8.324], [1.84, 0.042, 18.087], [2.818, 5.676, 6.185], [5.484, 4.293, 8.668], [0.257, 6.636, 14.222], [4.62, 2.615, 6.411], [8.17, 0.663, 5.742], [8.886, 5.684, 7.207], [5.519, 8.956, 11.321], [10.442, 8.214, 11.985], [4.191, 8.097, 11.553], [1.88, 10.378, 6.657], [2.174, 6.585, 10.762], [0.49, 2.707, 14.868], [1.167, 5.627, 9.964], [4.791, 5.529, 7.874], [1.832, 6.953, 14.562], [6.82, 8.272, 11.963], [1.972, 9.331, 7.89], [1.638, 6.504, 6.935], [9.606, 3.018, 11.378], [10.267, 0.449, 16.204], [3.138, 6.994, 11.994], [9.27, 1.555, 6.607], [6.573, 7.714, 5.864], [10.082, 5.556, 10.44], [0.367, 1.914, 6.33], [4.869, 4.063, 5.679], [2.203, 0.791, 15.366], [4.868, 2.918, 8.013], [9.285, 6.987, 6.325], [3.149, 9.836, 8.882], [3.806, 5.651, 12.589], [9.59, 3.572, 8.651], [6.321, 9.27, 5.392], [7.443, 7.529, 13.202], [9.541, 9.507, 8.233], [1.375, 0.424, 10.677], [3.066, 2.214, 6.091], [1.313, 3.988, 10.129], [0.346, 6.641, 5.934], [4.872, 3.786, 19.514], [8.549, 3.703, 19.495], [9.92, -0.187, 19.752], [3.192, 0.139, 22.092], [6.856, 0.083, 19.992], [8.441, 9.231, 21.613], [6.757, 6.302, 18.244], [6.69, 6.826, 23.626], [10.358, 1.131, 18.313], [3.199, 2.518, 19.256], [10.24, 5.15, 19.913], [6.73, 1.195, 18.359], [10.191, 5.386, 22.103], [3.187, 4.012, 23.577], [8.444, 2.722, 23.199], [6.329, 7.111, 14.252], [4.942, 7.974, 23.197], [0.99, 5.06, 17.546], [1.442, 6.503, 21.811], [4.94, 1.257, 21.806], [4.942, 6.505, 21.808], [3.189, 9.263, 23.56], [8.71, 8.403, 13.94], [8.226, 9.2, 19.571], [10.402, 2.611, 19.701], [8.093, -0.368, 17.721], [5.166, 4.957, 17.907], [8.448, 7.31, 19.08], [10.19, 6.825, 23.626], [3.191, 5.386, 22.103], [0.275, 0.309, 13.621], [1.534, 3.908, 19.461], [6.089, 8.284, 18.671], [6.715, 2.723, 19.711], [6.69, 5.389, 22.1], [1.868, 8.576, 17.706], [10.195, 1.572, 23.62], [5.225, 2.417, 17.74], [8.441, 7.976, 23.198], [10.16, 8.206, 16.929], [8.446, 3.981, 21.62], [1.445, 1.256, 21.801], [1.437, 9.228, 21.613], [1.315, 2.488, 17.544], [6.694, 9.268, 23.569], [1.079, 7.461, 19.041], [4.947, 9.229, 21.614], [10.196, 4.015, 23.577], [3.342, 1.407, 17.464], [3.191, 1.569, 23.626], [6.662, 5.262, 19.955], [8.438, 5.043, 17.955], [4.937, 3.979, 21.62], [4.941, 2.722, 23.201], [6.528, 5.667, 16.118], [6.692, 4.015, 23.571], [1.559, 3.871, 16.084], [8.734, 9.4, 16.003], [10.093, 6.473, 18.262], [3.175, 4.984, 19.953], [8.44, 6.505, 21.809], [10.193, 0.137, 22.093], [6.691, 1.575, 23.622], [1.442, 7.972, 23.197], [6.691, 0.14, 22.094], [3.194, 6.823, 23.629], [10.191, 9.266, 23.568], [8.443, 1.256, 21.806], [4.452, 0.998, 15.595], [3.779, 8.363, 18.11], [1.444, 2.721, 23.199], [1.442, 3.977, 21.618], [7.953, 2.219, 13.385], [7.558, 1.713, 14.644], [7.416, 7.786, 16.283], [3.73, 5.123, 13.847], [3.469, 1.02, 13.345], [3.462, 0.923, 14.725], [5.18, 2.66, 12.156], [8.572, 2.136, 18.077], [7.138, 2.747, 10.876], [10.455, 10.218, 11.807], [5.457, 3.793, 16.123], [5.437, -0.069, 11.959], [2.143, 7.747, 15.867], [5.872, 3.206, 11.103], [4.69, 4.406, 14.368], [4.948, 9.015, 18.339], [3.374, 3.294, 16.337], [6.761, 6.856, 15.549], [8.518, 6.386, 12.724], [7.822, 0.419, 14.985], [4.951, -0.09, 18.135]]}, "run_times": ["melt and quench of 2 cells with the learned potential PET-MAD, 64 runs (165 atoms): 2,003 to 8,393 s each on 4 vCPUs (AMD EPYC, Intel Xeon).", "r²SCAN relaxation, 128 runs (165 atoms): 113 to 844 s each on 16 vCPUs (AMD EPYC, Intel Xeon).", "HSE06 single point, 4 runs (165 atoms): 447 to 680 s each on 16 vCPUs (AMD EPYC, Intel Xeon)."]}